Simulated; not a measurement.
{"stack_from_the_bottom_up": "Ru(0001) | about 7.5 Cl atoms per nm² | Ru(0001)", "subject": "The electrical resistance and the adhesion of a join that holds foreign atoms, such as an etch, a precursor or the air leaves, as at the floor of a via in a chip's wiring.", "series": ["Conductors on both sides of about 7.5 Cl atoms per nm² (what changes is the conductor)", "Ru(0001) | about 7.5 Cl atoms per nm² | another conductor (what changes is that conductor, and with it the match of the lattices)", "Cl between two crystals of Ru(0001) (what changes is its amount)", "About 7.5 foreign atoms per nm² between two crystals of Ru(0001) (what changes is their element)"], "method": {"structure": "Plane-wave PAW r²SCAN in our DFT code, at 0 K, with a smooth cutoff centred on 450 eV and no spin–orbit coupling. The slab has 97 atoms and 57 Å², with vacuum beyond it and a dipole correction. Its crystals share one plane lattice, at which each bulk was relaxed along the normal. Each lead's outer planes keep that bulk's spacing, and the upper ones move as one block. The rest was relaxed with 12 k-points in the plane and 0.2 eV of Gaussian smearing, without spin.", "search": "The learned potentials PET-MAD-XS and PET-MAD proposed forms, in 1,170 relaxations and short anneals. Those varied each crystal's translation and twin, the foreign atoms' places, and the number of each lead's atoms at its face (by whole formula units), which come from or go to its bulk. 2 of 4 independent searches ended within 0.01 J/m² of PET-MAD's lowest. r²SCAN relaxed 13 forms, and the lowest that kept both leads' crystals whole is given. The faces, their orientation and the repeat were chosen, and the foreign atoms were kept at the join and from forming a gas's molecules, so their loss wasn't tried.", "resistance": "Landauer transmission at zero bias between two semi-infinite perfect crystals, from plane-wave PAW DFT in our DFT code, in r²SCAN, PBEsol and LAK (the meta-GGA of Lebeda, Aschebrock and Kümmel), all on one structure. The junction's potential comes from a slab of 196 atoms, with about 15 Å or more of each crystal, k-points that span 38 Å or more, a Gaussian smearing of 0.1 eV and no search for lower electronic states. Each crystal's potential comes from a bulk run of its own. The plane waves fade out smoothly around 450 eV in r²SCAN, 390 eV in PBEsol and 570 eV in LAK. The conductance per area, G, is averaged over the electrons' energies at 300 K, with the atoms at rest, and is summed over 100 inequivalent k-points in r²SCAN, on a fixed mesh of 14×14. With G₁ and G₂ the perfect crystals' ballistic conductances, the specific resistance is 1/G − (1/G₁ + 1/G₂)/2, a formula that takes the arriving electrons' directions to be randomised. 1 fΩ m² is 10⁻¹⁵ Ω m².", "adhesion": "The work of separation is the least that was found for a cut at the join, with the foreign atoms free to take any place on either face, so a fast crack may need more. The leads' atoms only relax after each such move, though that can rebuild a face. None comes from or goes to the bulk on parting, so the faces keep any vacancies of the join. The potentials relaxed 820 partings, and r²SCAN their best 6. Those came from two independent searches, whose works agreed within 0.01 J/m². They tried other places for the foreign atoms only in cuts that ran among them or within about a plane of the nearest, though then from any depth, and only relaxed the other cuts. Each half keeps the stack's plane lattice, and was shaken and relaxed by r²SCAN, with no other search for reconstructions. The energies are single points with 28 k-points and 0.15 eV of smearing, extrapolated to none, each with a search for lower electronic states, which tries other magnetic orders in r²SCAN only. PBEsol and RPBE use r²SCAN's structures, scaled evenly to their own mean volume of the two leads."}, "checks_and_errors": {"resistance": "This method missed its lab check. On sharp joins of 27 pairs of elemental metals, the main method differed from the resistances measured in cold, mostly sputtered multilayers by a factor of 1.8 on average, with 16 too high, and several off by over threefold. A magnet counted by a quarter of the sum of its two spins' resistances. Without the 4 pairs that mix most in those samples the mean factor was 1.6. Where two pairs' measurements differ by over 75%, it ordered them rightly 83% of the time. Through a layer of h-BN it was many orders of magnitude under the one measurement, whose transferred sheet may not have been in clean contact. We found no usable measurement for a conducting liner, a residue or a compound's join. As a second code, SIESTA with TBtrans repeated 88 of our smaller junctions in PBEsol, on the same structures and by the same formula. Of those, 53 had a liner or residue, and 81 were drawn at random. It gave no result on 2 more. It hadn't finished 2 more. Our DFT code's whole resistance differed from SIESTA's by a median 1.9%, and by at most 17%.", "adhesion": "Works of adhesion missed our lab check, on 12 similar pairs, nearly all with Cu. Clean cells at 0 K differed from the measurements, most of which were made hot, by 99% of their size on average (10 too high).", "our_tests_of_these_stacks": "In 12 stacks, longer leads with refined k-points moved the resistance by under 4%, but by 9% through graphene. In eight, denser k-points moved the work by under 1%. The structure is far less sure. Nearly tied forms have differed twofold in resistance. In ten such joins a repeat of 1.6 to 2 times the area, with nearly the same amount, changed the resistance by a median 11% and by up to 33%. It changed the work by a median 11% and by up to 43%, except that the weakest join's doubled. Those changes include any misses of the searches. In 12 drawn at random, a search of twice the effort from another seed ended over 0.01 J/m² lower twice and higher twice, by up to 0.09 J/m² (about 4% of a typical work). ", "limits": "A join with foreign atoms is in the lowest form that was found with the conductors' faces free to rearrange, and not as a process would leave it. Leads of one conductor are aligned or twinned, so their clean join has no ordinary grain boundary and little or no resistance, whereas two conductors' has its own. The repeat is too small for wide islands. Semilocal functionals can make an oxide or a halide conduct too well."}, "layers_in_r²SCAN": {"lower Ru": {"crystal": "hcp", "surface_cells": 9, "principal_strains_in_the_plane_percent": [0.0, 0.0], "strain_along_the_normal_percent": 0.0}, "Cl": {"atoms": {"Cl": 4}, "atoms_per_nm2": 7.0, "range_of_their_heights_A": 0.54}, "upper Ru": {"crystal": "hcp", "surface_cells": 9, "principal_strains_in_the_plane_percent": [0.0, 0.0], "strain_along_the_normal_percent": 0.0, "least_angle_between_its_closest_rows_and_those_of_the_crystal_below_deg": 0}, "the_conductor's_atoms_at_the_join_beyond_two_perfect_faces": 3}, "resistance": {"by_method": {"r²SCAN": {"specific_resistance_fOhm_m2": 0.953, "conductance_per_fOhm_m2": 0.6483, "perfect_crystal's_ballistic_conductance_per_fOhm_m2": 1.7, "percent_of_channels_reflected": 61.8, "change_in_the_resistance_on_every_other_k_point_percent": -0.9}, "PBEsol": {"specific_resistance_fOhm_m2": 0.895, "conductance_per_fOhm_m2": 0.6724, "perfect_crystal's_ballistic_conductance_per_fOhm_m2": 1.69, "percent_of_channels_reflected": 60.2, "change_in_the_resistance_on_every_other_k_point_percent": -1.0}, "LAK": {"specific_resistance_fOhm_m2": 1.02, "conductance_per_fOhm_m2": 0.6218, "perfect_crystal's_ballistic_conductance_per_fOhm_m2": 1.71, "percent_of_channels_reflected": 63.6, "change_in_the_resistance_on_every_other_k_point_percent": -0.8}}, "range_across_methods_as_percent_of_their_mean": 13.3, "what_it_adds_to_a_via_of_10_by_10_nm_in_r²SCAN_ohm": 9.53}, "adhesion": {"the weakest cut": {"work_of_separation_J_m2": {"r²SCAN": 1.44, "PBEsol": 1.75, "RPBE": 0.69}, "Cl_atoms_on_each_half": {"lower": 2, "upper": 2}, "outer_layers_of_each_relaxed_half_ending_at_its_face": {"lower": "9 Ru / 9 Ru / 2 Cl", "upper": "9 Ru / 3 Ru / 1 Cl / 1 Cl"}, "work_functions_of_the_parted_faces_in_r²SCAN_eV": {"lower half": 4.93, "upper half": 4.55}}}, "other_low_forms": [{"r²SCAN_energy_over_the_given_form_J_m2": 0.067, "r²SCAN_specific_resistance_fOhm_m2": 1.31}, {"r²SCAN_energy_over_the_given_form_J_m2": 0.067, "r²SCAN_specific_resistance_fOhm_m2": 1.31}], "with_copper_for_comparison": {"Cu(111) | about 7.5 Cl atoms per nm² | Cu(111)": {"specific_resistance_fOhm_m2": {"r²SCAN": 3.69, "PBEsol": 2.92, "LAK": 4.34}, "work_of_separation_J_m2": {"r²SCAN": 0.26, "PBEsol": 0.26}}}, "bonds_and_charges_in_r²SCAN": {"Cl": {"its_atoms": {"Cl": {"atoms": 4, "mean_bader_charge_e": -0.53}}, "their_neighbours": {"Cl-Cl": {"shortest_A": 2.96}, "Cl-Ru": {"shortest_A": 2.45, "within_2.96_A": {"for_each_atom": 4.0, "mean_A": 2.51}}}, "the_leads'_atoms_within_its_range_of_heights": {"Ru": {"atoms": 3, "mean_bader_charge_e": 0.11}}, "the_leads'_atoms_that_it_touches_beyond_that_range": {"Ru": {"atoms": 14, "mean_bader_charge_e": 0.09}}}, "the leads' deeper relaxed planes": {"lower Ru": {"Ru": {"atoms": 18, "mean_bader_charge_e": 0.02}}, "upper Ru": {"Ru": {"atoms": 18, "mean_bader_charge_e": 0.01}}}, "net_bader_charge_e_per_nm2": {"Cl": -3.7}}, "notes": ["From the bottom up, the repeat's layers of atoms around the Cl are 9 Ru / 9 Ru / 4 Cl + 3 Ru / 9 Ru / 9 Ru, with 2.1, 2.2, 2.2 and 2.1 Å between their mean heights. The plane there that the fewest bonds between the leads' atoms cross has 30% as many as in the lower crystal, counting a bond as fading from 2.72 to 3.04 Å."], "structure": {"about": "The relaxed slab. Its first 18 atoms and its next 18 are perfect crystal, which the lower and the upper lead continue.", "cell_A": [[8.1127, 0.0, 0.0], [-4.0563, 7.0258, 0.0], [0.0, 0.0, 35.0]], "atoms_A": [["Ru", 0.0, 0.0, 8.631], ["Ru", -1.352, 2.342, 8.631], ["Ru", -2.704, 4.684, 8.631], ["Ru", 2.704, 0.0, 8.631], ["Ru", 1.352, 2.342, 8.631], ["Ru", 0.0, 4.684, 8.631], ["Ru", 5.408, 0.0, 8.631], ["Ru", 4.056, 2.342, 8.631], ["Ru", 2.704, 4.684, 8.631], ["Ru", -2.704, 6.245, 6.5], ["Ru", 0.0, 1.561, 6.5], ["Ru", -1.352, 3.903, 6.5], ["Ru", 0.0, 6.245, 6.5], ["Ru", 2.704, 1.561, 6.5], ["Ru", 1.352, 3.903, 6.5], ["Ru", 2.704, 6.245, 6.5], ["Ru", 5.408, 1.561, 6.5], ["Ru", 4.056, 3.903, 6.5], ["Ru", 4.056, 2.343, 25.725], ["Ru", 2.704, 4.685, 25.725], ["Ru", 5.408, 0.001, 25.725], ["Ru", -1.352, 2.343, 25.725], ["Ru", -2.704, 4.685, 25.725], ["Ru", 0.0, 0.001, 25.725], ["Ru", 1.352, 2.343, 25.725], ["Ru", 0.0, 4.685, 25.725], ["Ru", 2.704, 0.001, 25.725], ["Ru", 2.704, 3.124, 27.856], ["Ru", 1.352, 5.466, 27.856], ["Ru", 4.056, 0.782, 27.856], ["Ru", 5.408, 3.124, 27.856], ["Ru", 4.056, 5.466, 27.856], ["Ru", 6.76, 0.782, 27.856], ["Ru", 0.0, 3.124, 27.856], ["Ru", -1.352, 5.466, 27.856], ["Ru", 1.352, 0.782, 27.856], ["Ru", -2.692, 6.235, 14.988], ["Ru", -0.004, 1.575, 14.988], ["Ru", -1.352, 3.901, 14.991], ["Ru", -0.013, 6.235, 14.988], ["Ru", 2.704, 1.559, 15.024], ["Ru", 1.337, 3.896, 14.99], ["Ru", 2.704, 6.242, 14.885], ["Ru", 5.412, 1.575, 14.988], ["Ru", 4.07, 3.896, 14.99], ["Ru", 0.014, 0.008, 12.903], ["Ru", -1.352, 2.355, 12.902], ["Ru", -2.694, 4.678, 12.903], ["Ru", 2.704, 0.0, 12.915], ["Ru", 1.351, 2.342, 12.914], ["Ru", -0.01, 4.677, 12.903], ["Ru", 5.394, 0.008, 12.903], ["Ru", 4.057, 2.342, 12.914], ["Ru", 2.704, 4.666, 12.903], ["Ru", -2.703, 6.243, 10.754], ["Ru", 0.0, 1.56, 10.755], ["Ru", -1.352, 3.903, 10.753], ["Ru", -0.001, 6.243, 10.754], ["Ru", 2.704, 1.56, 10.756], ["Ru", 1.352, 3.901, 10.755], ["Ru", 2.704, 6.244, 10.762], ["Ru", 5.408, 1.561, 10.755], ["Ru", 4.057, 3.901, 10.755], ["Ru", 2.704, 3.152, 19.332], ["Ru", 1.356, 5.471, 19.392], ["Ru", 4.082, 0.771, 19.335], ["Ru", 5.394, 3.118, 19.39], ["Ru", 4.052, 5.471, 19.392], ["Ru", 6.761, 0.778, 19.39], ["Ru", 0.015, 3.118, 19.39], ["Ru", -1.352, 5.484, 19.389], ["Ru", 1.326, 0.77, 19.335], ["Ru", 4.044, 2.337, 21.441], ["Ru", 2.704, 4.686, 21.458], ["Ru", 5.41, 0.001, 21.458], ["Ru", -1.352, 2.33, 21.456], ["Ru", -2.714, 4.693, 21.456], ["Ru", -0.002, 0.001, 21.458], ["Ru", 1.364, 2.337, 21.441], ["Ru", 0.01, 4.693, 21.456], ["Ru", 2.704, 0.016, 21.441], ["Ru", 2.704, 3.127, 23.606], ["Ru", 1.352, 5.468, 23.604], ["Ru", 4.058, 0.783, 23.606], ["Ru", 5.409, 3.126, 23.587], ["Ru", 4.056, 5.468, 23.604], ["Ru", 6.76, 0.783, 23.604], ["Ru", -0.001, 3.126, 23.587], ["Ru", -1.352, 5.466, 23.587], ["Ru", 1.35, 0.783, 23.606], ["Cl", 1.171, 5.361, 16.953], ["Cl", 4.237, 5.36, 16.953], ["Cl", 6.76, 0.99, 16.953], ["Cl", -1.352, 3.904, 17.497], ["Ru", 1.479, 2.267, 17.219], ["Ru", 3.929, 2.267, 17.219], ["Ru", 2.705, 0.148, 17.223]]}, "run_times": ["r²SCAN relaxation of a bulk crystal, in our DFT code (2 atoms): 7 s on 8 vCPUs (AMD EPYC).", "r²SCAN relaxation of the bulk crystals on their common plane lattice, in our DFT code (2 atoms): 11 s on 8 vCPUs (AMD EPYC).", "search for the stack's forms with the learned potentials PET-MAD-XS and PET-MAD, 4 runs (94 to 97 atoms): 1,403 to 2,796 s each on 16 vCPUs (AMD EPYC, Intel Xeon).", "r²SCAN relaxation of the stack, in our DFT code, 13 runs (94 to 99 atoms): 16 to 25 s each on one H200.", "r²SCAN single point of a strained bulk crystal, in our DFT code (2 atoms): 19 s on 8 vCPUs (AMD EPYC).", "r²SCAN single point, in our DFT code, 5 runs (47 to 97 atoms): 24 to 49 s each on one H200.", "search for the weakest cut with the learned potentials PET-MAD-XS and PET-MAD, 2 runs (97 atoms): 197 to 241 s each on 16 vCPUs (AMD EPYC, Intel Xeon).", "r²SCAN relaxation of one of the parted halves, in our DFT code, 12 runs (45 to 52 atoms): 8 to 15 s each on one H200.", "PBEsol relaxation of a bulk crystal, in our DFT code (2 atoms): 10 s on 8 vCPUs (AMD EPYC).", "PBEsol single point, in our DFT code, 3 runs (47 to 97 atoms): 14 to 22 s each on one H200.", "RPBE relaxation of a bulk crystal, in our DFT code (2 atoms): 7 s on 8 vCPUs (AMD EPYC).", "RPBE single point, in our DFT code, 3 runs (47 to 97 atoms): 13 to 24 s each on one H200.", "r²SCAN transmission in our DFT code, 3 runs (196 atoms): 91 to 96 s each on one H200.", "PBEsol transmission in our DFT code (196 atoms): 93 s on one H200.", "LAK transmission in our DFT code (196 atoms): 125 s on one H200."]}